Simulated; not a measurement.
{"formula": "La3FeSiS7", "space_group": "P6_3", "property": "band gap", "method": {"name": "HSE06, without phonons or spin–orbit coupling", "program": "dft", "known_error": "In our tests on 44 magnetic insulators of 3d metals, HSE06 missed the measured gap, mostly an edge of absorption, by 0.7 eV on average, and was usually too wide."}, "notes": ["HSE06 can open a false gap in a magnetic chalcogenide, pnictide or intermetallic compound of V, Cr, Fe, Co or Ni that is really a metal, or make a real gap far too wide: in one of our tests three times the measured one.", "The remaining notes are on the crystal's structure and ground state.", "r²SCAN can choose the wrong magnetic order, or give one to a crystal that really has none."], "caution": "The crystal's structure or ground state is in some doubt; see the notes after the results.", "values": {"band_gap_eV": 0.97, "gap_type": "direct", "valence_top_at": "K", "conduction_bottom_at": "K", "least_direct_gap_eV": 0.97}, "structure": {"cell": {"a": 10.297, "c": 5.836}, "sites": [["La", "6c", 0.1264, 0.3563, 0], ["Fe", "2a", 0, 0, 0.2406], ["Si", "2b", "1/3", "2/3", 0.5826], ["S", "2b", "1/3", "2/3", 0.2226], ["S", "6c", 0.0841, 0.2376, 0.4753], ["S", "6c", 0.1144, 0.5883, 0.7199]], "relaxed_in": "r²SCAN", "starting_structure": "a calculated one from the Materials Project"}, "ground_state": {"method": "r²SCAN", "program": "dft", "energy_above_hull_meV_per_atom": 44, "band_gap_eV": 0.4, "magnetic_order": "antiferromagnetic"}, "notes_on_the_results": {"notes": ["The valence bands are as high at M, to within 0.01 eV.", "The remaining notes are on the crystal's structure and ground state.", "Started from a learned potential's guess instead, DFT relaxes the crystal into another form, with space group P1 and 22.71 Å³ per atom, which is 7 meV per atom lower, and which the energy above the hull doesn't count."]}, "run_times": {"this_property": ["HSE06 single point with band energies (24 atoms, 16 k-points, bands at 1 k-point, spin-polarised): 2.1 min on 16 vCPUs (AMD EPYC).", "PBEsol+U single point, 2 runs (24 atoms, 12 k-points, spin-polarised): 23 to 24 s each on 4 vCPUs (AMD EPYC).", "PBEsol+U search for the lowest filling of the orbitals (24 atoms, 12 k-points, spin-polarised, light settings): 2.6 min on 4 vCPUs (AMD EPYC).", "HSE06 single point with band energies (24 atoms, 16 k-points, bands at 1 k-point, spin-polarised): 3.9 min on 32 vCPUs (AMD EPYC).", "Together these used 2.9 vCPU-hours."]}}